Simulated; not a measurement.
{"formula": "K2CdGeTe4", "space_group": "I-42m", "property": "band gap", "method": {"name": "HSE06, without phonons or spin–orbit coupling, but for the values that name the coupling", "program": "dft", "known_error": "In our tests on 150 semiconductors to which it gave 1 to 4 eV, HSE06 missed the measured gap by 0.3 eV on average, and was up to about 1 eV too narrow in ionic ones."}, "notes": ["HSE06's band edges were sought on its k-mesh, at points where the ground state's bands lie at or near their edges, and where its own levels pointed to a narrower gap. So a place that symmetry doesn't fix is usually taken from those bands, and is only rough.", "The change that spin–orbit coupling makes to the gap is from HSE06 made self-consistent with it.", "In our tests on 16 gaps under 4 eV, HSE06 with the coupling was 0.2 eV narrower than measured on average, and it can be 1 eV narrower in an ionic crystal.", "Coordinates of k are in the reciprocal axes of the conventional cell."], "structure": {"cell": {"a": 8.519, "c": 7.214}, "sites": [["K", "4c", 0, 0.5, 0], ["Cd", "2a", 0, 0, 0], ["Ge", "2b", 0, 0, 0.5], ["Te", "8i", 0.1709, 0.1709, 0.2759]], "relaxed_in": "r²SCAN+rVV10", "starting_structure": "a calculated one, made by putting other elements into a structure from the Materials Project or the Crystallography Open Database and relaxing it with the learned potential PET-OMat"}, "values": {"band_gap_eV": 1.13, "gap_type": "indirect", "valence_top_at": "near k = (0.25, 0.25, 0)", "conduction_bottom_at": "zone-boundary point k = (1, 0, 0)", "least_direct_gap_eV": 1.31, "least_direct_gap_at": "zone-boundary point k = (1, 0, 0)", "band_gap_with_spin_orbit_eV": 0.98, "least_direct_gap_with_spin_orbit_eV": 1.26}, "ground_state": {"method": "r²SCAN+rVV10", "program": "dft", "energy_above_hull_meV_per_atom": 0, "band_gap_eV": 0.7, "band_gap_with_spin_orbit_eV": 0.58, "magnetic_order": "none"}, "run_times": {"this_property": ["HSE06 single point with band energies, 2 runs (8 atoms, bands at 2 k-points): 21 s (3×3×3 k-mesh) and 22 s (4×4×4 k-mesh) on 16 vCPUs.", "HSE06+SOC single point with band energies (8 atoms, 3×3×3 k-mesh, bands at 2 k-points): 1.7 min on 16 vCPUs (Intel Xeon).", "Together these used 39 vCPU-minutes."]}}